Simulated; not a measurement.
{"formula": "LaNiIn4", "space_group": "Pmma", "property": "relaxed structure and formation energy", "method": {"name": "r²SCAN", "program": "dft", "known_error": "On alloys and other crystals with few anions or none in our tests, it missed measured formation enthalpies by 0.05 eV per atom and volumes by 1.5% on average. Its competing phases and elements may have used any of our builds. Put on one zero, their energies agreed within 0.13 meV per atom in nine of ten, but about one magnetic run in fifty ended in another state."}, "notes": ["The hull is built from a list of measured and predicted phases of these elements, in the same method. Most of those were relaxed by a learned potential and then loosely by DFT, which in a few left the potential's cell as it was.", "In our tests the cohesive energies of 22 transition metals missed by 0.4 eV per atom on average, and a compound carries its elements' errors in proportion.", "The states at the Fermi level are averaged over about 0.1 eV.", "A label such as In1 counts that element's sites, in the structure's order.", "The formation energy is relative to double hcp La, ferromagnetic fcc Ni and tetragonal In."], "structure": {"cell": {"a": 8.481, "b": 4.356, "c": 7.514}, "sites": [["La", "2e", 0.25, 0, 0.3807], ["Ni", "2e", 0.25, 0, 0.8086], ["In", "2a", 0, 0, 0], ["In", "2f", 0.25, 0.5, 0.0555], ["In", "4j", 0.0744, 0.5, 0.6859]], "relaxed_in": "r²SCAN", "before_relaxation": {"source": "a guess, made by putting other elements into a structure that a learned potential had relaxed, and scaling its cell", "space_group": "Pmma", "cell": {"a": 8.409, "b": 4.445, "c": 7.682}, "sites": [["La", "2e", 0.25, 0, 0.3853], ["Ni", "2e", 0.25, 0, 0.8135], ["In", "2a", 0, 0, 0], ["In", "2f", 0.25, 0.5, 0.04], ["In", "4j", 0.0715, 0.5, 0.7076]]}}, "values": {"formation_energy_eV_per_atom": -0.396, "energy_above_hull_meV_per_atom": 99, "cohesive_energy_eV_per_atom": 3.43, "band_gap_eV": 0.0, "states_at_fermi_level_per_eV_per_atom": 0.6, "unenhanced_sommerfeld_coefficient_mJ_per_K2_per_mol_of_atoms": 1.42, "density_g_per_cm3": 7.86, "volume_Å3_per_atom": 23.13, "magnetic_order": "none", "dimensions_of_bonding": 3, "is_polar": false, "nearest_neighbours_Å": {"Ni–In": 2.56, "La–Ni": 3.22}, "neighbours": {"La": "1 Ni at 3.22 Å and 12 In at 3.27 to 3.56 Å", "Ni": "8 In (2 at 2.56, 4 at 2.80 and 2 at 2.86 Å) and 1 La at 3.22 Å", "In1": "2 Ni at 2.56 Å (180° apart), 8 In (4 at 3.07 and 4 at 3.27 Å) and 2 La at 3.56 Å [cuboctahedron]", "In2": "2 Ni at 2.86 Å, 8 In (4 at 3.07, 2 at 3.15 and 2 at 3.37 Å) and 2 La at 3.27 Å [distorted cuboctahedron]", "In3": "2 Ni at 2.80 Å, 6 In at 2.98 to 3.37 Å and 4 La (2 at 3.50 and 2 at 3.54 Å)"}, "lowest_mixture_of_other_formulas": [{"formula": "LaNi3In6", "space_group": "Pmmn", "share_of_atoms": 0.556, "formation_energy_eV_per_atom": -0.373, "structure_is_from": "the Materials Project"}, {"formula": "LaIn3", "space_group": "P6_3/mmc", "share_of_atoms": 0.444, "formation_energy_eV_per_atom": -0.598, "structure_is_by_analogy": true}], "energy_above_that_mixture_meV_per_atom": 77}, "measured": ["Measured on LaIn4Ni (Cmcm): volume 22.78 Å³/atom (diffraction)."], "notes_on_the_results": {"notes": ["DFT reaches this structure both by itself and after a learned potential has taken the relaxation's first steps. No distortion of lower symmetry was looked for, except any that an order of spins or orbitals brings, so the crystal may be unstable against one.", "The crystal lies 99 meV per atom above another structure of this formula, a measured one (COD 1536387) in space group Cmcm. That structure has a formation energy of −0.494 eV per atom and 23.0 Å³ per atom, and is listed with 12 atoms in its primitive cell. On its own mesh of k-points, that structure's gap is zero in r²SCAN.", "No lower state came from starting with parallel or opposed spins."]}, "run_times": {"relaxation_and_ground_state": ["The learned potential PET-OMat, first guess at the structure, which DFT may not use (12 atoms): 10 s on 4 vCPUs (Intel Xeon).", "r²SCAN single point, 7 runs (12 atoms): from 13 s (128 k-points, light settings) to 34 s (128 k-points, spin-polarised, light settings) on 4 vCPUs (Intel Xeon), summing to 3.0 min.", "r²SCAN single point, 5 runs: from 10 s (12 atoms, 320 k-points) to 25 s (24 atoms, 64 k-points, spin-polarised, light settings) on 16 vCPUs, summing to 93 s.", "r²SCAN relaxation (12 atoms, 144 k-points, 7 steps): 14 s on 16 vCPUs (AMD EPYC).", "r²SCAN relaxation (12 atoms, 54 k-points, 5 steps): 21 s on 4 vCPUs (Intel Xeon).", "r²SCAN single point with band energies (12 atoms, 168 k-points, bands at 170 k-points): 14 s on 16 vCPUs (Intel Xeon).", "Together these used 46 vCPU-minutes."]}}